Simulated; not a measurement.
{"formula": "Na2PbBr4", "space_group": "Cmmm", "property": "electric field gradients and quadrupole couplings", "method": {"name": "r²SCAN+rVV10", "program": "dft", "known_error": "In our tests on 74 crystals, 83 quadrupole couplings of various elements lay typically 10% from the measured ones, and within 25% four times in five, though small ones can be far off."}, "notes": ["The gradients are for atoms at rest. Vzz is the tensor's principal value of largest size. A coupling is the size of eQVzz/h, for the isotope's tabulated quadrupole moment Q (Stone, IAEA, INDC(NDS)-0833, 2021). A site's number counts its element's sites in the structure's order.", "Spin–orbit coupling is left out, which can move the gradients at and beside Pb. In our tests it moved some heavy elements' by next to nothing, and Bi's in Bi₂Se₃ by over half.", "We haven't compared a gradient at Pb with measurement, so the known error doesn't cover it.", "The remaining notes are on the crystal's structure and ground state.", "Without spin–orbit coupling, the gap in r²SCAN+rVV10 of a halide of Tl or Pb is typically about 10% too narrow.", "With spin–orbit coupling a gap in r²SCAN+rVV10 is usually too narrow, so it needn't be nearer the real one than the gap without."], "structure": {"cell": {"a": 8.279, "b": 11.97, "c": 4.28}, "sites": [["Na", "4e", 0.25, 0.25, 0], ["Pb", "2c", 0.5, 0, 0.5], ["Br", "4g", 0.2423, 0, 0], ["Br", "4j", 0, 0.2482, 0.5]], "relaxed_in": "r²SCAN+rVV10", "starting_structure": "a calculated one, made by putting other elements into a structure from the Materials Project or the Crystallography Open Database and relaxing it with the learned potential PET-OMat"}, "values": {"sites": {"Na": {"Vzz_1e21_V_per_m2": 0.133, "asymmetry": 0.18, "isotope": "23Na", "quadrupole_coupling_size_MHz": 0.334, "highest_NQR_line_MHz": 0.168}, "Pb": {"Vzz_1e21_V_per_m2": 1.74, "asymmetry": 0.28}, "Br1": {"Vzz_1e21_V_per_m2": -4.17, "asymmetry": 0.29, "Vzz_axis": "along b (towards a neighbouring Na)", "isotope": "79Br", "quadrupole_coupling_size_MHz": 31.1, "highest_NQR_line_MHz": 15.8}, "Br2": {"Vzz_1e21_V_per_m2": 4.21, "asymmetry": 0.5, "Vzz_axis": "along b (towards a neighbouring Pb)", "isotope": "79Br", "quadrupole_coupling_size_MHz": 31.4, "highest_NQR_line_MHz": 16.4}}}, "ground_state": {"method": "r²SCAN+rVV10", "program": "dft", "energy_above_hull_meV_per_atom": 25, "magnetic_order": "none"}, "notes_on_the_results": {"notes": ["By Löwdin's projections, Br1's p orbital along the axis of Vzz holds 1.90 electrons, and the two across it 1.79 each on average; Br2's p orbital along the axis of Vzz holds 1.80 electrons, and the two across it 1.91 each on average. These counts move charge from anions to cations, so they compare only between sites with like neighbours, and to about 0.03 electron. In our tests an imbalance of under 0.2 electron followed the gradient poorly."]}, "run_times": {"this_property": ["r²SCAN+rVV10 single point with electric field gradients (7 atoms, 225 k-points): 14 s on 4 vCPUs (Intel Xeon).", "r²SCAN+rVV10 single point (7 atoms, 225 k-points): 22 s on 4 vCPUs (Intel Xeon).", "Together these used 2.4 vCPU-minutes."]}}